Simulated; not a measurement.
{"formula": "Tl2PaBr6", "space_group": "P2_1/c", "property": "magnetic ordering temperature, exchange couplings and magnons", "method": {"name": "r²SCAN+rVV10 fit to collinear orders' energies, with a classical Monte Carlo", "program": "The DFT code and UppASD 6.0.2", "known_error": "Our tests had too few crystals with such spins to give its error."}, "notes": ["These values belong to the calculated collinear order, which may well not be the real one, and another order would have others.", "The couplings are from the energies of collinear orders, with the relaxed crystal held. 13 runs were made, in cells of up to 36 atoms. The k-meshes have 9 to 18 points.", "The Curie–Weiss temperature is much rougher than an ordering temperature, and can have the wrong sign where couplings compete.", "With the same couplings, quantum spins S would have mean-field and Curie–Weiss temperatures (S + 1)/S times as large as these classical ones.", "The remaining notes are on the crystal's structure and ground state.", "Few compounds of Pa have been made, so a missing competing phase is likelier than usual.", "A partly filled 5f shell has several states in r²SCAN, and a calculation can end in one that is up to 0.1 eV per atom above the lowest, with another gap and another ranking of the magnetic orders.", "r²SCAN puts the filled 5f levels of protactinium too high and the empty ones too low, so the real gap may be much wider than r²SCAN's, as it was by 1.5 to 2 eV in our tests of three dioxides.", "With spin–orbit coupling a gap in r²SCAN+rVV10 is usually too narrow, so it needn't be nearer the real one than the gap without.", "r²SCAN+rVV10 can choose the wrong magnetic order, or give one to a crystal that really has none."], "caution": "Some of these results are doubtful; see the notes after them.", "structure": {"cell": {"a": 7.413, "b": 7.971, "c": 12.792, "beta": 124.17}, "sites": [["Tl", "4e", 0.278, 0.0826, 0.7524], ["Pa", "2a", 0, 0, 0], ["Br", "4e", 0.167, 0.0132, 0.2575], ["Br", "4e", 0.2313, 0.7018, 0.0424], ["Br", "4e", 0.3545, 0.1909, 0.0436]], "relaxed_in": "r²SCAN+rVV10", "starting_structure": "a calculated one from the Alexandria database"}, "values": {"curie_temperature_K": null}, "ground_state": {"method": "r²SCAN+rVV10", "program": "dft", "energy_above_hull_meV_per_atom": 0, "magnetic_order": "ferromagnetic", "kind_of_order_is_decided_in_this_method": false}, "notes_on_the_results": {"notes": ["Because of the f moments of Pa, none of the figures below is given as a value.", "They are fitted to E = −Σ J e·e over pairs of unit vectors, so a positive J favours parallel spins. There are 4 couplings, out to 8.0 Å, which take in those of longer bonds. The fit misses the energies by 0.00 meV per spin, where those energies span 0.09 meV per spin. The spins are Pa 1.0 μB, by the orders' net moments. Spin–orbit coupling is left out, and the functional describes the f moments of Pa badly, so what follows may be far from the truth. One of the orders lies 0.09 meV per spin below the calculated order.", "The chief couplings in meV, each with the first atom's number of such neighbours: Pa–Pa +0.02 (2 at 7.41 Å), −0.01 (4 at 7.54 Å), −0.01 (4 at 7.65 Å), 0.00 (2 at 7.97 Å).", "All of one atom's couplings add up to: Pa −0.06 meV.", "Cooled in UppASD, the model ends in another collinear order, 0.09 meV per spin below this order. In that state the Pa–Pa pairs at 7.54 Å that are parallel in this order have a mean cosine of −1.00, and the Pa–Pa pairs at 7.65 Å that are parallel in this order have a mean cosine of −1.00.", "In a classical Monte Carlo (UppASD) the cooled state orders at 0.35 K, against 0.47 K in mean field. That state isn't the collinear order that was calculated. The Curie–Weiss temperature is −0.23 K for these classical spins.", "The remaining notes are on the crystal's structure and ground state.", "The ground state's moments on protactinium are the spins alone, without the orbital moments that spin–orbit coupling brings. The real moments on protactinium, and their order, may be quite different, or they may vanish.", "The magnetic order is undecided, since the lowest states are too close to rank with confidence. The spins lie 7.4 Å or more apart and hardly couple, so they would be paramagnetic at all but the lowest temperatures.", "The gap depends on the order: in r²SCAN+rVV10 and on the same k-points, another state, with opposed spins and no net moment, has a gap that is 0.06 eV wider."]}, "run_times": {"this_property": ["r²SCAN+rVV10 single point, 13 runs (spin-polarised): from 9 s (18 atoms, 18 k-points) to 33 s (36 atoms, 9 k-points) on 16 vCPUs, summing to 4.7 min.", "UppASD, classical Heisenberg Monte Carlo temperature scan with the model's ground state (2 spins and 12 couplings per cell, supercells of some thousands of spins): 18 s on 16 vCPUs (Intel Xeon).", "Together these used 79 vCPU-minutes."]}}